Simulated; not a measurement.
{"what": "The passage of one Ne atom from the gas through monolayer h-BN with no defect.", "series": ["Gases through monolayer h-BN with no defect (the gas changes)", "Ne through openings in monolayer h-BN (the opening changes)", "Ne through sheets with no defect (the sheet changes)"], "method": "Plane-wave PAW DFT in VASP 6.6.1, with Gaussian smearing of 0.01 eV, and a correction of the energy for the cell's dipole. Structures, and every value that names no other method, are from r²SCAN+rVV10 on Γ alone, at its own lattice constant. Structures, paths and vibrations are on quicker settings (450 eV, coarser grids and softer datasets), and the values under energies are single points at 500 eV. At each minimum and top the next lower total moment was tried too. So was the next higher, if the free guest and the empty sheet have that much, if moments were opposed, or if the gap for turning a spin was under 1.2 eV. Where a low-lying state had two or more unpaired electrons on separate atoms, one start with those opposed was tried as well. The values of HSE06+D3(BJ), rev-vdW-DF2, RPBE+D3(0) are single points at those structures, from r²SCAN+rVV10's lowest spin state and any of another total within 0.4 eV, and not their own minima or saddles. D3 is added by the library dftd3, with no three-body term. The periodic cell is neutral, with one guest, and the sheet free-standing, with no substrate or field. Spin is collinear, with no spin–orbit coupling. Energies are static, with no zero-point or thermal terms, except where they say so.", "search": "The learned potential PET-MAD-S 1.6 proposed the structures. It relaxed the gas from 36 random places and turns within the sheet, each at a fixed height and within 1.9 Å of the cell's middle, and from ten above it. From 4 of the lowest of those in which the gas and the sheet stayed whole, it pulled the gas out to both sides, which gave 4 whole ways through. r²SCAN+rVV10 followed the lowest from end to end, by our own optimiser: each image was relaxed across the path, with a spring to its proposed place, and the saddles of any highest humps were then converged with no spring. A saddle's order was tested only in the gas's own vibrations. Minima were relaxed in r²SCAN+rVV10 with every atom free and the cell fixed. No way was tried on which the gas comes out in pieces or changes atoms with the sheet, and reactions weren't searched for, so a lower route or minimum may exist.", "lab_check": "This kind missed four of its five marks against measurements, in r²SCAN+rVV10, one of them only for want of two rates. The barriers out of bilayer silica's cage for Ar, Kr and Xe are 1% under, 11% over and 22% over those that we infer from release temperatures on Ru (Zhong et al., Adv. Funct. Mater. 29, 1806583), so their rise from Ar to Xe is 57% too steep. Ten wells on graphene are 19% deeper in all than values scaled from graphite's, and neon's twice as deep. Three wells' heights are within 4%. Of twelve measured limits on rates through perfect sheets, ten are met, and for two we have no rate. We found no measured barrier for a known vacancy, boundary or hole, so those are unchecked.", "known_errors": "The search can miss a lower path or minimum. Eight random cases were searched again, harder and from another seed: seven gave the same within 2 meV, and one a top 16% higher. In cells 1.8 times as large, three cases on graphene and h-BN had tops and wells within 7%. The other functionals are at the main one's lattice constant, so part of their spread is strain. In graphene and h-BN, RPBE gains about 0.8 eV for each Å by which the sheet's bonds lengthen in all, which can be most of a low barrier, and rev-vdW-DF2 a third of that. On the chalcogenides that turns the relaxations' noise into up to 0.01 eV, or all of helium's well. ", "definitions": "Energies count from the free, relaxed gas and the empty sheet, unless they say otherwise. The path runs from above the sheet to below it. A height is that of the gas's centre of mass over the sheet's middle plane, as that lies about the opening. A well is a minimum in which the gas is whole, and none of its atoms lies within 1.2 times their covalent radii's sum of one of the sheet's. A minimum that fails that test counts as bonded, but for a noble gas's. The energy that is simply called the well's is that of the lowest before the path's first hump, or where the faces are alike, of any deeper one after its last, whose mirror image would come first. One within the opening is any between the first and last humps, and can lie outside the sheet. The contacts are the shortest, and the tightest for the atoms' covalent radii, and needn't be whole shells. An element's widening is the mean move, away from the gas and within the sheet's plane, of its atom that is nearest to the gas and any up to 0.3 Å further.", "empty_sheet": {"cell": "B36N36", "lattice_constant_A": 2.498, "faces_are_alike": true, "widest_straight_channel_radius_to_the_nuclei_A": 1.44, "buckling_A": 0.01, "cell_moment_muB": 0, "gap_between_the_cells_levels_at_Γ_eV": {"r²SCAN+rVV10": 5.18, "HSE06+D3(BJ)": 5.65}}, "free_gas": {"moment_muB": 0}, "energies": {"top_over_the_free_gas_eV": {"r²SCAN+rVV10": 11.99, "HSE06+D3(BJ)": 12.42, "rev-vdW-DF2": 11.64, "RPBE+D3(0)": 11.53}, "well_over_the_free_gas_eV": {"r²SCAN+rVV10": -0.057, "HSE06+D3(BJ)": -0.029, "rev-vdW-DF2": -0.036, "RPBE+D3(0)": -0.034}, "top_over_the_well_eV": {"r²SCAN+rVV10": 12.04, "HSE06+D3(BJ)": 12.45, "rev-vdW-DF2": 11.67, "RPBE+D3(0)": 11.56}}, "agreement": {"top_over_the_free_gas": "The 4 functionals span 0.89 eV (7% of r²SCAN+rVV10's value), and agree on the sign.", "well_over_the_free_gas": "The 4 functionals span 0.028 eV (49% of r²SCAN+rVV10's value), and agree on the sign."}, "the_gas's_vibrations_per_cm": {"about": "Harmonic, with the sheet held still, and negative where imaginary. Those under about 100 are within the noise.", "at_the_top": [340, 674], "along_the_path": -255}, "what_zero_point_energy_would_add_to_the_top_eV": 0.063, "rates": {"about": "Passages a second through one opening, from the gas at 1 bar, by harmonic transition-state theory with no tunnelling: the prefactor times exp(−top/kT). The prefactor has the ideal gas's free energy, and its vibrations and zero-point energy, free and at the top, with the sheet held still and soft or imaginary modes taken as at least 50 cm⁻¹. It counts one saddle, however many alike there are, and assumes that the opening is empty, so it's rough, by a factor of ten or more. A method whose rate would exceed that at which the gas arrives at the channel is left out.", "at_25_C": {"the_gas's_entropy_J_per_mol_K": 146, "log10_of_arrivals_per_s": 8.3, "log10_of_the_prefactor_per_s": 5.3, "log10_of_the_rate_per_s": {"r²SCAN+rVV10": -197.4, "HSE06+D3(BJ)": -204.7, "rev-vdW-DF2": -191.5, "RPBE+D3(0)": -189.6}, "spread_in_decades": 15.0}, "at_400_C": {"the_gas's_entropy_J_per_mol_K": 163, "log10_of_arrivals_per_s": 8.2, "log10_of_the_prefactor_per_s": 5.6, "log10_of_the_rate_per_s": {"r²SCAN+rVV10": -84.1, "HSE06+D3(BJ)": -87.3, "rev-vdW-DF2": -81.5, "RPBE+D3(0)": -80.7}, "spread_in_decades": 6.7}}, "well_before_the_top": {"height_A": 2.96, "closest_contacts_A": ["Ne to B 3.27", "Ne to B 3.27", "Ne to B 3.36", "Ne to N 3.24", "Ne to N 3.33", "Ne to N 3.33"], "bader_charge_e": -0.01, "largest_move_of_a_sheet_atom_A": 0.01, "cell_moment_muB": 0, "gap_between_the_cells_levels_at_Γ_eV": {"r²SCAN+rVV10": 5.18, "HSE06+D3(BJ)": 5.64}}, "top_of_the_path": {"height_A": 0.15, "closest_contacts_A": ["Ne to B 1.58"], "bader_charge_e": -0.06, "widening_A": {"B": 0.52}, "largest_move_of_a_sheet_atom_A": 1.87, "sheet_bonds_opened": ["B–N from 1.44 to 3.60 Å"], "cell_moment_muB": 0, "gap_between_the_cells_levels_at_Γ_eV": {"r²SCAN+rVV10": 2.1, "HSE06+D3(BJ)": 2.98}, "energy_of_deforming_the_sheet_alone_eV": 8.99}, "path": {"about": "In r²SCAN+rVV10 on the quicker settings, with the smearing's entropy. Here energies count from the first image, in which the gas is already near the sheet, at about -0.05 eV from the free gas. The images include the saddles that were climbed. The others are only roughly relaxed, on springs, and can lie a few per cent over those. Of two humps that mirror each other only one was climbed.", "images_height_A": [3.0, 2.54, 2.02, 1.47, 1.06, 0.98, 0.56, 0.15, -0.31, -0.77, -1.03, -1.48, -1.97, -2.47, -3.0], "images_eV": [0.0, 0.05, 0.37, 1.66, 6.45, 9.44, 11.29, 11.99, 11.07, 8.9, 5.6, 1.76, 0.51, 0.09, 0.0], "saddles": [{"height_A": 0.15, "eV": 11.99}]}, "structures": {"about": "Cartesian positions in Å, from r²SCAN+rVV10, of the guest and then of 24 of the sheet's atoms about its way.", "cell": [[14.99, 0.0, 0.0], [-7.495, 12.982, 0.0], [0.0, 0.0, 14.0]], "empty": ["B 0.00 1.44 0.00", "N 1.25 0.72 0.00", "B -1.25 3.61 0.00", "N 0.00 2.88 0.00", "B 2.50 -2.88 0.00", "B 1.25 -0.72 0.00", "N 2.50 -1.44 0.00", "B 2.50 1.44 0.00", "N 3.75 0.72 0.00", "B 1.25 3.61 0.00", "N 2.50 2.88 0.00", "B 3.75 -0.72 0.00", "N -3.75 0.72 0.00", "B -2.50 -2.88 0.00", "N -1.25 -3.61 0.00", "B -3.75 -0.72 0.00", "N -2.50 -1.44 0.00", "B -2.50 1.44 0.00", "N -1.25 0.72 0.00", "N -2.50 2.88 0.00", "B 0.00 -2.88 0.00", "N 1.25 -3.61 0.00", "B -1.25 -0.72 0.00", "N 0.00 -1.44 0.00"], "well_before_the_top": ["Ne 0.11 0.07 2.96", "B 0.00 1.44 -0.01", "N 1.25 0.72 -0.01", "B -1.25 3.61 0.00", "N 0.00 2.88 0.00", "B 2.50 -2.88 0.00", "B 1.25 -0.72 -0.01", "N 2.50 -1.44 0.00", "B 2.50 1.44 -0.01", "N 3.75 0.72 0.00", "B 1.25 3.61 0.00", "N 2.50 2.88 0.00", "B 3.75 -0.72 0.00", "N -3.75 0.72 0.00", "B -2.50 -2.88 0.00", "N -1.25 -3.61 0.00", "B -3.75 -0.72 0.00", "N -2.50 -1.44 0.00", "B -2.50 1.44 0.00", "N -1.25 0.72 -0.01", "N -2.50 2.88 0.00", "B 0.00 -2.88 0.00", "N 1.25 -3.61 0.00", "B -1.25 -0.72 0.00", "N 0.00 -1.44 -0.01"], "top_of_the_path": ["Ne 0.53 1.14 0.35", "B -0.45 1.70 -0.75", "N 1.77 0.42 1.77", "B -1.31 3.70 -0.67", "N -0.02 2.99 -0.71", "B 2.53 -2.89 0.24", "B 1.47 -0.74 1.04", "N 2.59 -1.50 0.48", "B 2.62 1.26 1.04", "N 3.84 0.67 0.48", "B 1.27 3.55 -0.05", "N 2.41 2.79 0.48", "B 3.82 -0.76 0.36", "N -3.80 0.73 -0.44", "B -2.48 -2.86 0.10", "N -1.24 -3.56 0.25", "B -3.73 -0.72 -0.25", "N -2.46 -1.41 -0.08", "B -2.61 1.45 -0.67", "N -1.35 0.69 -0.71", "N -2.55 2.91 -0.72", "B 0.02 -2.80 0.36", "N 1.25 -3.58 0.30", "B -1.19 -0.71 -0.05", "N 0.04 -1.31 0.48"]}, "run_times": ["r²SCAN+rVV10 relaxations of the perfect sheet's unit in VASP, at eight lattice constants (2 atoms): 412 s on 8 vCPUs (AMD EPYC).", "r²SCAN+rVV10 relaxation in VASP, with any trials of other spin states, 4 runs (72 to 73 atoms): 275 to 836 s each on 16 vCPUs (AMD EPYC, Intel Xeon).", "a search for resting places and paths, by the learned potential PET-MAD-S 1.6 (73 atoms): 1,095 s on 8 vCPUs (AMD EPYC).", "r²SCAN+rVV10 relaxation of one image across its path, in VASP, 15 runs (73 atoms): 184 to 1,315 s each on 16 vCPUs (AMD EPYC, Intel Xeon).", "r²SCAN+rVV10 search for a saddle in VASP, with the guest's vibrations and any trials of other spin states there (73 atoms): 762 s on 16 vCPUs (AMD EPYC).", "single points in VASP, with any trials of other spin states, by r²SCAN+rVV10, rev-vdW-DF2, RPBE+D3(0), 3 runs (72 to 73 atoms): 438 to 673 s each on 16 vCPUs (AMD EPYC).", "single points in VASP, with any trials of other spin states, by r²SCAN+rVV10, HSE06+D3(BJ), 3 runs (72 to 73 atoms): 329 to 751 s each on 32 vCPUs (Intel Xeon).", "single points in VASP, with any trials of other spin states, by r²SCAN+rVV10 (72 atoms): 202 s on 16 vCPUs (AMD EPYC).", "single points in VASP, with any trials of other spin states, by r²SCAN+rVV10, rev-vdW-DF2, RPBE+D3(0) (1 atoms): 207 s on 8 vCPUs (AMD EPYC).", "single points in VASP, with any trials of other spin states, by r²SCAN+rVV10, HSE06+D3(BJ) (1 atoms): 106 s on 8 vCPUs (Intel Xeon).", "single points in VASP, with any trials of other spin states, by r²SCAN+rVV10 (1 atoms): 58 s on 8 vCPUs (AMD EPYC)."]}